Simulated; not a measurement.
{"formula": "MnF2", "space_group": "P4_2/mnm", "property": "the elastic constants, and the bulk, shear and Young's moduli", "method": {"name": "small strains, starting from the crystal as relaxed in vdW-DF-cx", "program": "VASP 6.6.1", "run_in": "vdW-DF-cx", "as_run": ["VASP strained the relaxed crystal, in vdW-DF-cx."], "in_general": "The cell is strained slightly along each independent direction, its atoms are relaxed, and the elastic constants are read from the stresses, in the ground state's own method and magnetic order. The moduli are Hill's means for a dense polycrystal at 0 K. They say how a perfect crystal gives at first, and nothing of when it yields or breaks. Our DFT code, VASP or ABINIT gives the forces and stresses, and our own scripts fit the constants to them. Outside our DFT code they also relax the atoms, and they correct VASP's stress for its cutoff."}, "notes": ["VASP strained the relaxed crystal, in vdW-DF-cx."], "caution": "Some of these results are doubtful; see the notes after them.", "structure": {"cell": {"a": 4.882, "c": 3.3}, "sites": [["Mn", "2a", 0, 0, 0], ["F", "4f", 0.3036, 0.3036, 0]], "relaxed_in": "vdW-DF-cx", "starting_structure": "a measured one from the Crystallography Open Database"}, "values": {"bulk_modulus_in_GPa": 89, "shear_modulus_in_GPa": 27, "Young's_modulus_in_GPa": 74}, "notes_on_the_results": {"notes": ["Elastic constants in GPa (atoms relaxed under strains of about 1%, x along a and y in the plane of a and b): C₁₁ = 100, C₁₂ = 80.6, C₁₃ = 73.1, C₃₃ = 154, C₄₄ = 25.8, C₆₆ = 65.4.", "A polycrystal, by Hill's mean: bulk modulus 88.6 GPa, shear modulus 27.0 GPa, Young's modulus 73.6 GPa, Poisson's ratio 0.36. The crystal is so anisotropic that the mean is only a rough guide, since Reuss's and Voigt's bounds put the shear modulus between 22.1 and 31.9 GPa."]}, "run_times": {"this_calculation": ["The learned potential PET-OMat, finite-difference Hessian to precondition DFT's relaxation, 5 runs (6 atoms): 9 to 10 s each on 4 vCPUs (AMD EPYC), summing to 46 s.", "VASP, vdW-DF-cx relaxation in a fixed cell for the elastic constants, 5 runs (6 atoms, 216 k-points, spin-polarised, 3 steps): 2.1 to 4.4 min each on 16 vCPUs (AMD EPYC), summing to 15 min.", "Together these used 4.1 vCPU-hours."]}}